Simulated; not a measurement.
{"formula": "Mn2SnO4", "space_group": "Imma", "property": "refractive index and optical absorption", "method": {"name": "r²SCAN+U by independent particles, moved to HSE06's gap, without excitons, local fields, phonons or spin–orbit coupling", "program": "dft", "known_error": "We have no test on magnets, and in our tests on 54 other crystals with direct gaps over 1.2 eV, it missed the refractive index measured below the gap by 3% on average."}, "notes": ["HSE06 can hold up moments and open a false gap in a compound that is really a metal, as many with one d electron or a mixed valence are.", "The onsets share the error of HSE06's gap. In our tests on eight chalcogenides of divalent manganese, HSE06 missed the measured gap by 0.3 eV on average, and was about 1 eV too narrow in the one oxide.", "The remaining notes are on the crystal's structure and ground state.", "In our tests on oxides of divalent Mn or Ni, the gap in r²SCAN with a U was mostly too narrow, by up to 1.8 eV.", "r²SCAN+U can choose the wrong magnetic order, or give one to a crystal that really has none."], "caution": "Some of these results are doubtful; see the notes after them.", "structure": {"cell": {"a": 6.212, "b": 6.318, "c": 8.986}, "sites": [["Mn", "4c", 0.25, 0.25, 0.25], ["Mn", "4e", 0, 0.25, 0.6401], ["Sn", "4a", 0, 0, 0], ["O", "8h", 0, 0.0138, 0.2268], ["O", "8i", 0.2257, 0.25, 0.0011]], "relaxed_in": "r²SCAN+U (U = 1.7 eV on Mn)", "starting_structure": "a calculated one from the Alexandria database"}, "values": {"refractive_index_at_long_wavelengths": 1.95, "electronic_permittivity": 3.81, "refractive_index_at_589_nm": 2.01, "refractive_index_at_589_nm_by_polarisation": {"along a": 1.99, "along b": 2.03, "along c": 2.02}, "birefringence_at_long_wavelengths": 0.037, "birefringence_at_589_nm": 0.033, "abbe_number": null, "onset_of_direct_absorption_at_1_per_μm_eV": 2.65, "onset_above_band_gap_eV": 1.33, "onset_of_direct_absorption_at_10_per_μm_eV": 5.01, "direct_absorption_at_589_nm_per_μm": 0.14, "efficiency_of_an_ideal_solar_cell_0.5_μm_thick_by_direct_absorption_percent": 6.2}, "ground_state": {"method": "r²SCAN+U", "program": "dft", "energy_above_hull_meV_per_atom": 0, "magnetic_order": "ferrimagnetic"}, "notes_on_the_results": {"notes": ["Every transition is moved up by 0.91 eV, which makes the least direct gap 1.64 eV, as in HSE06. The band gap in HSE06 is 1.32 eV, and without a phonon or the flip of a spin nothing is absorbed between the two.", "The transition across r²SCAN+U's least direct gap, at Γ, is forbidden or nearly so: its Kane energy 2|p|²/m is under 0.01 eV. The first transition at that point whose mean Kane energy is 1 eV or more lies 1.01 eV higher.", "Direct absorption that is under 1 per μm, but can still matter in a thick piece, begins at the least direct gap of 1.64 eV.", "Some polarisation reaches 1 per μm at 2.50 eV, and at 2.68 eV all of them do, a spread of 0.18 eV. By axis, it is first reached at 2.65 eV along a, 2.50 eV along b and 2.68 eV along c.", "Up to 9 eV, the mean ε₂, smoothed, has a peak of 2.1 at 5.6 eV.", "Light of 589 nm lies above the direct gap, so the index there is the real part of a complex one, which we haven't tested and which can change fast with the wavelength. The mean index rises by 0.0602 from 656 to 486 nm, for an Abbe number of 16.9, which doesn't count, since the crystal absorbs at or near those wavelengths.", "Sunlight (AM1.5G) offers 35.4 mA/cm² above the band gap of 1.32 eV, of which a film 500 nm thick on a mirror, with no reflection at its front, absorbs 6.8 by direct transitions. With only the radiative loss of a perfect absorber with that gap, a film's efficiency would be 6.2%. That is as uncertain as the absorption near the edge.", "The shift exceeds the gap that it corrects, so the strength of the absorption near the edge is uncertain. Where that absorption is strong, the index is uncertain too, even at long wavelengths. In a magnet one shift for all transitions is crude, and those within an ion's own shell, which colour many such crystals, are missing."]}, "run_times": {"this_property": ["HSE06 single point with band energies (14 atoms, 48 k-points, bands at 3 k-points, spin-polarised): 46 s on 16 vCPUs (AMD EPYC).", "r²SCAN+U single point with independent-particle optics, 2 runs (14 atoms, 6×6×6 k-mesh, spin-polarised): 22 s (1 k-point for the optics, 39 empty bands) and 6.5 min (60 empty bands) on 16 vCPUs (AMD EPYC).", "Together these used 2.0 vCPU-hours."]}}